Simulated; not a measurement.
{"formula": "Cu2MnAlSe4", "space_group": "I-42m", "property": "band gap", "method": {"name": "HSE06, without phonons or spin–orbit coupling", "program": "dft", "known_error": "In our tests HSE06 and r²SCAN disagreed on which magnets are half-metals, as on Co₂MnSi and Co₂FeSi, and we have no test of one spin's gap against measurement."}, "notes": ["HSE06 exaggerates a metal's splitting of the spins, and can make a half-metal of one that really has no such gap, or no moments.", "The calculation keeps the crystal's symmetry, so it could miss a gap that needs orbitals or charges to order, or atoms to pair.", "The remaining notes are on the crystal's structure and ground state.", "Without a U, r²SCAN can turn an insulating sulfide or selenide with moments into a metal, as r²SCAN did GaV₄S₈ in our tests, though most such metals had no gap in HSE06 either.", "r²SCAN can give a metal moments that are too large, or that the real one lacks, and can choose the wrong order."], "caution": "The crystal's structure or ground state is in some doubt; see the notes after the results.", "values": {"band_gap_eV": 0.0, "gap_of_one_spin_eV": 3.03}, "structure": {"cell": {"a": 5.619, "c": 11.164}, "sites": [["Cu", "4d", 0, 0.5, 0.25], ["Mn", "2a", 0, 0, 0], ["Al", "2b", 0, 0, 0.5], ["Se", "8i", 0.2426, 0.2426, 0.3716]], "relaxed_in": "r²SCAN", "starting_structure": "a calculated one from the Alexandria database"}, "ground_state": {"method": "r²SCAN", "program": "dft", "energy_above_hull_meV_per_atom": 8, "band_gap_eV": 0.0, "magnetic_order": "ferromagnetic"}, "notes_on_the_results": {"notes": ["It is a half-metal in HSE06: the minority spin has a gap of 3.03 eV, with the Fermi level about 0.3 eV above the gap's lower edge.", "In r²SCAN it is a half-metal too.", "The remaining notes are on the crystal's structure and ground state.", "The Mn ions lie on a symmetry axis and, by a rough count from the net moment, may have their d level partly filled. Uniform strains that split it led to no clearly lower state, but no run started from a Jahn–Teller distortion that alternates from ion to ion. So r²SCAN could have missed a gap that needs such a distortion, or an order of the orbitals or charges."]}, "run_times": {"this_property": ["HSE06 single point with band energies, 2 runs (8 atoms, 5×5×5 k-mesh, bands at 7 k-points, spin-polarised): 5.4 to 5.8 min each on 16 vCPUs (AMD EPYC).", "PBEsol+U single point, 2 runs (8 atoms, 16 k-points, spin-polarised): 7 to 9 s each on 4 vCPUs (AMD EPYC).", "PBEsol+U search for the lowest filling of the orbitals (8 atoms, 16 k-points, spin-polarised, light settings): 7 s on 4 vCPUs (AMD EPYC).", "Together these used 3.0 vCPU-hours."]}}